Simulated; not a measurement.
{"material": "Cd₀.₈₁₂₅Mg₀.₁₈₇₅S₀.₈₁₂₅Se₀.₁₈₇₅/In₀.₂₅Al₀.₆₂₅Ga₀.₁₂₅As₀.₈₁₂₅Sb₀.₁₈₇₅ on InP(110)", "family": "junctions between semiconductors of different families", "design": {"substrate": "InP", "face": "110", "first": "Cd0.8125Mg0.1875S0.8125Se0.1875", "second": "In0.25Al0.625Ga0.125As0.8125Sb0.1875"}, "junction": "Cd₀.₈₁₂₅Mg₀.₁₈₇₅S₀.₈₁₂₅Se₀.₁₈₇₅/In₀.₂₅Al₀.₆₂₅Ga₀.₁₂₅As₀.₈₁₂₅Sb₀.₁₈₇₅ on InP(110)", "substrate": "InP", "face": "110", "method": "VASP. Each layer is strained to the substrate's lattice and relaxed in r²SCAN+rVV10. Its band edges are HSE06's, plus the shift that spin–orbit coupling gives the valence edge in r²SCAN. A superlattice of the two, relaxed in r²SCAN, lines them up. An alloy's conduction edge is the centre of its lowest unfolded valley. Its valence edge comes from the centre of its cell's three top levels, split again by the standard three-band formula, with its parents' calculated splitting under this strain and the cell's own strength of spin–orbit coupling.", "check_against_measurements": {"summary": "Against 14 measured junctions between families, the barrier for holes missed by 0.38 eV on average and by up to 0.75. Ten have germanium or its tin alloy as one side, six of them from one laboratory, and all ten steps came out too large in size. Only two join a III–V to a II–VI, and both came out about 0.2 eV too small. The other two, with silicon and copper chloride, came out 0.6 eV too small, and silicon-rich layers were left out of these rules after that was seen. Ten were measured on (001), where the offset depends on the interface's make-up, and all were calculated on (110). Barriers for electrons missed by 0.34 on average, their changes were no better than predicting none, and the gaps weren't scored.", "properties": {"barrier for holes": {"bar": "missed, with values 0.38 eV off on average against a bar of 0.34, though its error in a change is 0.17 where predicting no change has 0.49", "least_change_taken_as_resolved": "0.65 eV"}}, "failed": {"barrier for electrons": "an error in a change of 0.34 eV, against a bar of 0.17 and 0.33 for predicting no change"}}, "limits": "The atoms are at rest and the interfaces abrupt. Each layer is taken as coherent and uniform, whether or not it could be grown so. This method's gaps are mostly too small, by up to about 0.3 eV in cubic III–V compounds, 0.5 in cubic II–VI ones and 0.9 in ZnO, so it can close a narrow gap that is really open. Real interfaces between families mix and dope each other, which is left out. Against the centre of the top levels in cells of 256 atoms, in r²SCAN without spin–orbit coupling, an alloy's valence edge was mostly within 0.04 eV, but up to 0.12 too low in alloys of very unlike anions, whose highest, partly localised level lay up to 0.18 above it. The small cell also mixes the valleys, so the conduction edge can lie 0.3 eV above the cell's lowest level, and is then uncertain by about 0.1.", "definition": "A barrier is the step in energy that a carrier meets in passing from the first layer into the second, as the mean of the superlattice's two interfaces. For electrons it is the second layer's conduction edge less the first's, and for holes the first layer's valence edge less the second's.", "barriers_eV": {"HSE06": {"electrons": 0.712, "holes": -1.447}, "HSE06 with spin–orbit coupling": {"electrons": 0.712, "holes": -1.522}}, "alignment_as_calculated": "of type II, with electrons in the first layer and holes in the second, whose edges lie 0.74 eV apart", "first_layer": {"material": "Cd0.8125Mg0.1875S0.8125Se0.1875", "cell": "one special quasirandom structure of 32 atoms", "unstrained_a_by_Vegards_law_A": 5.871, "mean_strain_in_plane_percent": 0.24, "strain_along_growth_axis_percent": -0.32, "mean_tensile_stress_in_plane_GPa": 0.3, "mean_bond_lengths_A": {"Cd–S": 2.545, "Cd–Se": 2.63, "Mg–S": 2.458, "Mg–Se": 2.554}, "band_gap_eV": {"HSE06": 2.305, "HSE06 with spin–orbit coupling": 2.265}, "HSE06_valleys_above_conduction_edge_eV": {"Γ": [0.0], "L": [1.82, 1.83, 1.84, 1.83], "X": [2.06, 2.05, 2.05], "Δ": [2.17, 2.16, 2.17]}, "splitting_of_top_two_valence_bands_from_its_parents_under_this_strain_eV": 0.014, "small_cells_own_highest_level_above_the_valence_edge_eV": 0.02, "structure_before_relaxing": {"cell_A": [[8.323, 0.0, 0.0], [0.0, 11.77, 0.0], [0.0, 0.0, 8.291]], "symbols": ["Cd", "S", "Cd", "S", "Cd", "S", "Cd", "S", "Cd", "S", "Cd", "S", "Cd", "S", "Cd", "S", "Cd", "Se", "Cd", "S", "Cd", "S", "Mg", "Se", "Cd", "Se", "Mg", "S", "Cd", "S", "Mg", "S"], "positions_A": [[0.0, 0.0, 1.036], [0.0, 1.471, 3.109], [2.081, 2.942, 3.109], [2.081, 4.414, 1.036], [0.0, 0.0, 5.182], [0.0, 1.471, 7.255], [2.081, 2.942, 7.255], [2.081, 4.414, 5.182], [0.0, 5.885, 1.036], [0.0, 7.356, 3.109], [2.081, 8.828, 3.109], [2.081, 10.299, 1.036], [0.0, 5.885, 5.182], [0.0, 7.356, 7.255], [2.081, 8.828, 7.255], [2.081, 10.299, 5.182], [4.161, 0.0, 1.036], [4.161, 1.471, 3.109], [6.242, 2.942, 3.109], [6.242, 4.414, 1.036], [4.161, 0.0, 5.182], [4.161, 1.471, 7.255], [6.242, 2.942, 7.255], [6.242, 4.414, 5.182], [4.161, 5.885, 1.036], [4.161, 7.356, 3.109], [6.242, 8.828, 3.109], [6.242, 10.299, 1.036], [4.161, 5.885, 5.182], [4.161, 7.356, 7.255], [6.242, 8.828, 7.255], [6.242, 10.299, 5.182]]}, "structure_after_relaxing": {"cell_A": [[8.323, 0.0, 0.0], [0.0, 11.77, 0.0], [0.0, 0.0, 8.276]], "symbols": ["Cd", "S", "Cd", "S", "Cd", "S", "Cd", "S", "Cd", "S", "Cd", "S", "Cd", "S", "Cd", "S", "Cd", "Se", "Cd", "S", "Cd", "S", "Mg", "Se", "Cd", "Se", "Mg", "S", "Cd", "S", "Mg", "S"], "positions_A": [[-0.026, -0.021, 1.014], [0.011, 1.436, 3.098], [2.022, 2.997, 3.105], [2.057, 4.441, 1.011], [-0.032, -0.005, 5.198], [-0.055, 1.494, 7.252], [2.072, 2.906, 7.246], [2.055, 4.437, 5.202], [-0.021, 5.918, 1.018], [-0.056, 7.416, 3.087], [2.024, 8.882, 3.102], [2.062, 10.312, 1.008], [0.03, 5.974, 5.182], [-0.058, 7.434, 7.254], [2.075, 8.806, 7.247], [2.062, 10.315, 5.202], [4.195, -0.092, 0.968], [4.151, 1.443, 3.099], [6.301, 2.951, 3.04], [6.266, 4.379, 0.948], [4.2, -0.077, 5.245], [4.21, 1.493, 7.253], [6.244, 2.87, 7.301], [6.265, 4.373, 5.243], [4.18, 5.844, 0.972], [4.21, 7.415, 3.088], [6.305, 8.886, 3.103], [6.268, 10.195, 1.015], [4.126, 5.9, 5.232], [4.215, 7.433, 7.256], [6.245, 8.826, 7.241], [6.268, 10.197, 5.192]]}}, "second_layer": {"material": "In0.25Al0.625Ga0.125As0.8125Sb0.1875", "cell": "one special quasirandom structure of 32 atoms", "unstrained_a_by_Vegards_law_A": 5.859, "mean_strain_in_plane_percent": 0.44, "strain_along_growth_axis_percent": -0.49, "mean_tensile_stress_in_plane_GPa": 0.6, "mean_bond_lengths_A": {"Al–As": 2.482, "Al–Sb": 2.624, "Ga–As": 2.476, "Ga–Sb": 2.635, "In–As": 2.627, "In–Sb": 2.75}, "band_gap_eV": {"HSE06": 1.57, "HSE06 with spin–orbit coupling": 1.455}, "HSE06_valleys_above_conduction_edge_eV": {"Γ": [0.0], "X": [0.31, 0.3, 0.24], "Δ": [0.36, 0.36, 0.29], "L": [0.33, 0.32, 0.47, 0.43]}, "splitting_of_top_two_valence_bands_from_its_parents_under_this_strain_eV": 0.035, "small_cells_own_highest_level_above_the_valence_edge_eV": 0.064, "structure_before_relaxing": {"cell_A": [[8.323, 0.0, 0.0], [0.0, 11.77, 0.0], [0.0, 0.0, 8.264]], "symbols": ["In", "Sb", "Al", "As", "In", "As", "Al", "As", "Al", "Sb", "Al", "As", "In", "As", "Al", "As", "Al", "Sb", "Al", "As", "Ga", "As", "Al", "As", "Al", "As", "Ga", "As", "Al", "As", "In", "As"], "positions_A": [[0.0, 0.0, 1.033], [0.0, 1.471, 3.099], [2.081, 2.942, 3.099], [2.081, 4.414, 1.033], [0.0, 0.0, 5.165], [0.0, 1.471, 7.231], [2.081, 2.942, 7.231], [2.081, 4.414, 5.165], [0.0, 5.885, 1.033], [0.0, 7.356, 3.099], [2.081, 8.828, 3.099], [2.081, 10.299, 1.033], [0.0, 5.885, 5.165], [0.0, 7.356, 7.231], [2.081, 8.828, 7.231], [2.081, 10.299, 5.165], [4.161, 0.0, 1.033], [4.161, 1.471, 3.099], [6.242, 2.942, 3.099], [6.242, 4.414, 1.033], [4.161, 0.0, 5.165], [4.161, 1.471, 7.231], [6.242, 2.942, 7.231], [6.242, 4.414, 5.165], [4.161, 5.885, 1.033], [4.161, 7.356, 3.099], [6.242, 8.828, 3.099], [6.242, 10.299, 1.033], [4.161, 5.885, 5.165], [4.161, 7.356, 7.231], [6.242, 8.828, 7.231], [6.242, 10.299, 5.165]]}, "structure_after_relaxing": {"cell_A": [[8.323, 0.0, 0.0], [0.0, 11.77, 0.0], [0.0, 0.0, 8.245]], "symbols": ["In", "Sb", "Al", "As", "In", "As", "Al", "As", "Al", "Sb", "Al", "As", "In", "As", "Al", "As", "Al", "Sb", "Al", "As", "Ga", "As", "Al", "As", "Al", "As", "Ga", "As", "Al", "As", "In", "As"], "positions_A": [[0.022, -0.06, 0.965], [0.002, 1.667, 3.096], [2.137, 3.132, 3.075], [2.112, 4.449, 0.986], [0.021, -0.066, 5.223], [-0.001, 1.645, 7.214], [2.134, 2.934, 7.228], [2.212, 4.364, 5.194], [0.014, 5.811, 0.945], [-0.009, 7.451, 3.015], [2.226, 8.876, 3.086], [2.206, 10.207, 0.983], [0.012, 5.801, 5.233], [0.106, 7.36, 7.312], [2.137, 8.753, 7.228], [2.2, 10.195, 5.204], [4.146, -0.055, 0.921], [4.147, 1.46, 3.075], [6.176, 3.139, 3.074], [6.209, 4.474, 0.971], [4.148, -0.031, 5.247], [4.161, 1.459, 7.23], [6.186, 2.939, 7.226], [6.111, 4.389, 5.204], [4.146, 5.887, 1.02], [4.152, 7.31, 3.092], [6.096, 8.871, 3.086], [6.126, 10.293, 1.075], [4.146, 5.883, 5.161], [4.061, 7.231, 7.212], [6.199, 8.736, 7.227], [6.13, 10.278, 5.114]]}}, "superlattice_before_relaxing": {"cell_A": [[8.323, 0.0, 0.0], [0.0, 11.77, 0.0], [0.0, 0.0, 33.043]], "symbols": ["Cd", "S", "Cd", "S", "Cd", "S", "Cd", "S", "Cd", "S", "Cd", "S", "Cd", "S", "Cd", "S", "Cd", "Se", "Cd", "S", "Cd", "S", "Mg", "Se", "Cd", "Se", "Mg", "S", "Cd", "S", "Mg", "S", "Cd", "S", "Cd", "S", "Cd", "S", "Cd", "S", "Cd", "S", "Cd", "S", "Cd", "S", "Cd", "S", "Cd", "Se", "Cd", "S", "Cd", "S", "Mg", "Se", "Cd", "Se", "Mg", "S", "Cd", "S", "Mg", "S", "In", "Sb", "Al", "As", "In", "As", "Al", "As", "Al", "Sb", "Al", "As", "In", "As", "Al", "As", "Al", "Sb", "Al", "As", "Ga", "As", "Al", "As", "Al", "As", "Ga", "As", "Al", "As", "In", "As", "In", "Sb", "Al", "As", "In", "As", "Al", "As", "Al", "Sb", "Al", "As", "In", "As", "Al", "As", "Al", "Sb", "Al", "As", "Ga", "As", "Al", "As", "Al", "As", "Ga", "As", "Al", "As", "In", "As"], "positions_A": [[8.297, 11.749, 1.014], [0.011, 1.436, 3.098], [2.022, 2.997, 3.105], [2.057, 4.441, 1.011], [8.29, 11.765, 5.198], [8.268, 1.494, 7.252], [2.072, 2.906, 7.246], [2.055, 4.437, 5.202], [8.302, 5.918, 1.018], [8.267, 7.416, 3.087], [2.024, 8.882, 3.102], [2.062, 10.312, 1.008], [0.03, 5.974, 5.182], [8.265, 7.434, 7.254], [2.075, 8.806, 7.247], [2.062, 10.315, 5.202], [4.195, 11.678, 0.968], [4.151, 1.443, 3.099], [6.301, 2.951, 3.04], [6.266, 4.379, 0.948], [4.2, 11.693, 5.245], [4.21, 1.493, 7.253], [6.244, 2.87, 7.301], [6.265, 4.373, 5.243], [4.18, 5.844, 0.972], [4.21, 7.415, 3.088], [6.305, 8.886, 3.103], [6.268, 10.195, 1.015], [4.126, 5.9, 5.232], [4.215, 7.433, 7.256], [6.245, 8.826, 7.241], [6.268, 10.197, 5.192], [8.297, 11.749, 9.29], [0.011, 1.436, 11.374], [2.022, 2.997, 11.381], [2.057, 4.441, 9.287], [8.29, 11.765, 13.474], [8.268, 1.494, 15.529], [2.072, 2.906, 15.523], [2.055, 4.437, 13.478], [8.302, 5.918, 9.294], [8.267, 7.416, 11.363], [2.024, 8.882, 11.378], [2.062, 10.312, 9.285], [0.03, 5.974, 13.459], [8.265, 7.434, 15.53], [2.075, 8.806, 15.523], [2.062, 10.315, 13.478], [4.195, 11.678, 9.244], [4.151, 1.443, 11.375], [6.301, 2.951, 11.316], [6.266, 4.379, 9.224], [4.2, 11.693, 13.521], [4.21, 1.493, 15.529], [6.244, 2.87, 15.577], [6.265, 4.373, 13.519], [4.18, 5.844, 9.248], [4.21, 7.415, 11.364], [6.305, 8.886, 11.379], [6.268, 10.195, 9.291], [4.126, 5.9, 13.509], [4.215, 7.433, 15.532], [6.245, 8.826, 15.517], [6.268, 10.197, 13.468], [0.022, 11.71, 17.517], [0.002, 1.667, 19.649], [2.137, 3.132, 19.628], [2.112, 4.449, 17.539], [0.021, 11.704, 21.776], [8.322, 1.645, 23.767], [2.134, 2.934, 23.78], [2.212, 4.364, 21.746], [0.014, 5.811, 17.497], [8.313, 7.451, 19.568], [2.226, 8.876, 19.639], [2.206, 10.207, 17.536], [0.012, 5.801, 21.785], [0.106, 7.36, 23.864], [2.137, 8.753, 23.78], [2.2, 10.195, 21.756], [4.146, 11.715, 17.473], [4.147, 1.46, 19.627], [6.176, 3.139, 19.626], [6.209, 4.474, 17.523], [4.148, 11.739, 21.799], [4.161, 1.459, 23.782], [6.186, 2.939, 23.779], [6.111, 4.389, 21.756], [4.146, 5.887, 17.572], [4.152, 7.31, 19.644], [6.096, 8.871, 19.639], [6.126, 10.293, 17.628], [4.146, 5.883, 21.714], [4.061, 7.231, 23.764], [6.199, 8.736, 23.779], [6.13, 10.278, 21.666], [0.022, 11.71, 25.762], [0.002, 1.667, 27.894], [2.137, 3.132, 27.873], [2.112, 4.449, 25.784], [0.021, 11.704, 30.021], [8.322, 1.645, 32.012], [2.134, 2.934, 32.025], [2.212, 4.364, 29.992], [0.014, 5.811, 25.743], [8.313, 7.451, 27.813], [2.226, 8.876, 27.884], [2.206, 10.207, 25.781], [0.012, 5.801, 30.031], [0.106, 7.36, 32.109], [2.137, 8.753, 32.025], [2.2, 10.195, 30.001], [4.146, 11.715, 25.719], [4.147, 1.46, 27.872], [6.176, 3.139, 27.872], [6.209, 4.474, 25.768], [4.148, 11.739, 30.045], [4.161, 1.459, 32.028], [6.186, 2.939, 32.024], [6.111, 4.389, 30.002], [4.146, 5.887, 25.818], [4.152, 7.31, 27.889], [6.096, 8.871, 27.884], [6.126, 10.293, 25.873], [4.146, 5.883, 29.959], [4.061, 7.231, 32.01], [6.199, 8.736, 32.024], [6.13, 10.278, 29.912]]}, "superlattice_after_relaxing": {"cell_A": [[8.323, 0.0, 0.0], [0.0, 11.77, 0.0], [0.0, 0.0, 33.043]], "symbols": ["Cd", "S", "Cd", "S", "Cd", "S", "Cd", "S", "Cd", "S", "Cd", "S", "Cd", "S", "Cd", "S", "Cd", "Se", "Cd", "S", "Cd", "S", "Mg", "Se", "Cd", "Se", "Mg", "S", "Cd", "S", "Mg", "S", "Cd", "S", "Cd", "S", "Cd", "S", "Cd", "S", "Cd", "S", "Cd", "S", "Cd", "S", "Cd", "S", "Cd", "Se", "Cd", "S", "Cd", "S", "Mg", "Se", "Cd", "Se", "Mg", "S", "Cd", "S", "Mg", "S", "In", "Sb", "Al", "As", "In", "As", "Al", "As", "Al", "Sb", "Al", "As", "In", "As", "Al", "As", "Al", "Sb", "Al", "As", "Ga", "As", "Al", "As", "Al", "As", "Ga", "As", "Al", "As", "In", "As", "In", "Sb", "Al", "As", "In", "As", "Al", "As", "Al", "Sb", "Al", "As", "In", "As", "Al", "As", "Al", "Sb", "Al", "As", "Ga", "As", "Al", "As", "Al", "As", "Ga", "As", "Al", "As", "In", "As"], "positions_A": [[8.32, 11.754, 0.936], [0.019, 1.269, 3.147], [2.026, 2.811, 3.09], [2.076, 4.218, 0.92], [8.292, 11.573, 5.221], [8.271, 1.322, 7.261], [2.078, 2.742, 7.222], [2.06, 4.277, 5.174], [8.341, 5.82, 0.979], [8.268, 7.242, 3.119], [2.031, 8.702, 3.004], [2.086, 10.171, 0.87], [0.018, 5.796, 5.208], [8.265, 7.253, 7.281], [2.079, 8.629, 7.212], [2.063, 10.117, 5.142], [4.196, 11.682, 0.868], [4.146, 1.269, 3.131], [6.299, 2.757, 2.975], [6.252, 4.252, 0.87], [4.197, 11.507, 5.266], [4.21, 1.312, 7.275], [6.243, 2.692, 7.287], [6.261, 4.18, 5.203], [4.148, 5.766, 0.861], [4.224, 7.241, 3.065], [6.315, 8.727, 3.121], [6.274, 10.186, 1.129], [4.14, 5.738, 5.224], [4.219, 7.246, 7.272], [6.246, 8.636, 7.258], [6.265, 10.009, 5.22], [8.299, 11.56, 9.287], [0.003, 1.252, 11.367], [2.024, 2.801, 11.379], [2.06, 4.256, 9.289], [8.303, 11.592, 13.469], [8.284, 1.402, 15.47], [2.063, 2.917, 15.709], [2.053, 4.232, 13.482], [8.298, 5.727, 9.315], [8.259, 7.229, 11.39], [2.027, 8.694, 11.384], [2.063, 10.113, 9.279], [0.03, 5.751, 13.455], [8.279, 7.224, 15.567], [2.071, 8.735, 15.694], [2.047, 10.093, 13.515], [4.187, 11.503, 9.275], [4.147, 1.236, 11.435], [6.286, 2.763, 11.321], [6.255, 4.189, 9.225], [4.18, 11.477, 13.584], [4.187, 1.339, 15.602], [6.238, 2.774, 15.688], [6.251, 4.17, 13.545], [4.177, 5.676, 9.284], [4.217, 7.225, 11.43], [6.306, 8.707, 11.375], [6.262, 10.011, 9.298], [4.112, 5.687, 13.571], [4.198, 7.237, 15.641], [6.238, 8.643, 15.497], [6.275, 10.01, 13.46], [-0.055, 11.717, 17.576], [-0.01, 1.854, 19.566], [2.146, 3.312, 19.629], [2.099, 4.709, 17.619], [0.025, 11.901, 21.724], [8.322, 1.811, 23.747], [2.131, 3.103, 23.794], [2.212, 4.517, 21.76], [-0.048, 5.954, 17.495], [8.308, 7.647, 19.524], [2.232, 9.046, 19.707], [2.207, 10.399, 17.665], [0.022, 5.975, 21.737], [0.109, 7.528, 23.83], [2.132, 8.933, 23.799], [2.196, 10.381, 21.793], [4.188, 11.806, 17.489], [4.165, 1.636, 19.592], [6.17, 3.342, 19.674], [6.199, 4.611, 17.58], [4.147, 11.919, 21.779], [4.164, 1.636, 23.766], [6.193, 3.11, 23.797], [6.116, 4.569, 21.798], [4.187, 6.041, 17.613], [4.153, 7.483, 19.662], [6.08, 9.052, 19.626], [6.086, 10.282, 17.497], [4.143, 6.045, 21.717], [4.059, 7.414, 23.752], [6.205, 8.914, 23.762], [6.132, 10.466, 21.648], [0.02, 11.886, 25.755], [0.004, 1.849, 27.89], [2.139, 3.315, 27.883], [2.112, 4.625, 25.788], [0.032, 11.877, 30.013], [8.323, 1.733, 32.06], [2.113, 3.007, 31.988], [2.212, 4.533, 30.017], [0.015, 5.988, 25.718], [8.32, 7.623, 27.79], [2.233, 9.044, 27.881], [2.207, 10.386, 25.793], [0.021, 5.984, 30.016], [0.121, 7.536, 32.095], [2.115, 8.921, 31.985], [2.209, 10.379, 29.984], [4.15, 11.888, 25.696], [4.152, 1.647, 27.835], [6.18, 3.325, 27.878], [6.213, 4.65, 25.774], [4.149, 11.926, 30.0], [4.172, 1.624, 31.965], [6.218, 3.022, 31.955], [6.119, 4.572, 30.011], [4.149, 6.059, 25.792], [4.153, 7.474, 27.855], [6.097, 9.034, 27.884], [6.126, 10.462, 25.87], [4.145, 6.066, 29.926], [4.05, 7.438, 31.934], [6.223, 8.866, 31.977], [6.132, 10.468, 29.91]]}, "run_times": ["r²SCAN+rVV10 relaxation of a strained layer in VASP, 2 runs (32 atoms): 2,085 to 2,204 s each on 16 vCPUs (AMD EPYC, Intel Xeon).", "r²SCAN and HSE06 levels of a strained layer in VASP, 2 runs (32 atoms): 1,712 to 2,359 s each on 16 vCPUs (AMD EPYC).", "r²SCAN levels of a strained layer, without and with spin–orbit coupling, in VASP, 2 runs (32 atoms): 326 to 1,342 s each on 16 vCPUs (AMD EPYC).", "r²SCAN relaxation of the superlattice in VASP, 2 runs (128 atoms): 3,597 to 5,435 s each on 60 vCPUs (AMD EPYC)."]}